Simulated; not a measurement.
{"formula": "SrZrV2O8", "space_group": "P-3m1", "property": "Seebeck coefficient against doping and temperature", "of": {"carriers": "holes"}, "method": {"name": "Boltzmann equation at a constant relaxation time, on r²SCAN's bands with spin–orbit coupling", "program": "The DFT code and BoltzTraP2 26.3.1", "known_error": "In our only tests with gaps over 1 eV in r²SCAN, on three oxides and TiCoSb, whose gaps reach 2.2 eV, it fell short of all 14 measured coefficients, typically by a third."}, "notes": ["BoltzTraP2 interpolated the bands from 70 k-points that symmetry leaves distinct, and misses further points near the edges by about 1 meV.", "Each mass is that of one parabolic band with as many holes and the same conductivity or Seebeck coefficient.", "While one sign of carrier conducts, the coefficient depends on how the relaxation time changes with energy, and not on its length. The second set of values has scattering in proportion to the density of states, which in doped crystals missed measurements by more, nearly always falling short, and sometimes had the wrong sign.", "Doping only moves the Fermi level in the static crystal's bands, which is crude at 10²¹ per cm³. Phonon drag and polarons are left out, and whether the crystal can be so doped or so heated isn't calculated.", "The remaining notes are on the crystal's structure and ground state.", "In our tests on thirteen oxides of pentavalent V, the gap in r²SCAN was from 13% narrower than the measured one to 30% wider, and more often wider."], "caution": "Some of these results are doubtful; see the notes after them.", "values": {"net_doping_per_cm3": [1e+18, 1e+19, 1e+20, 1e+21], "seebeck_coefficient_microvolt_per_K": {"300 K": [634, 436, 238, 79], "600 K": [730, 532, 336, 166], "900 K": [801, 603, 406, 222]}, "seebeck_coefficient_with_scattering_by_density_of_states_microvolt_per_K": {"300 K": [614, 416, 219, 19], "600 K": [670, 472, 274, 79], "900 K": [720, 522, 324, 131]}, "seebeck_coefficient_by_axis_microvolt_per_K": {"a": {"300 K": [633, 435, 237, 72], "600 K": [723, 525, 329, 157], "900 K": [793, 595, 398, 215]}, "c": {"300 K": [868, 675, 518, 328], "600 K": [930, 732, 529, 293], "900 K": [905, 706, 506, 295]}}, "conductivity_over_relaxation_time_1e18_per_ohm_m_s": {"300 K": [0.013, 0.13, 1.3, 11], "600 K": [0.011, 0.11, 1.1, 9.3], "900 K": [0.0085, 0.085, 0.84, 7.7]}, "conductivity_over_relaxation_time_by_axis_1e18_per_ohm_m_s": {"a": {"300 K": [0.019, 0.19, 1.9, 16], "600 K": [0.016, 0.16, 1.5, 13], "900 K": [0.012, 0.12, 1.2, 11]}, "c": {"300 K": [0.00015, 0.0015, 0.016, 0.85], "600 K": [0.0011, 0.011, 0.11, 1.8], "900 K": [0.0017, 0.017, 0.17, 2.0]}}, "fermi_level_below_the_valence_band_top_eV": {"300 K": [-0.14, -0.08, -0.01, 0.11], "600 K": [-0.32, -0.2, -0.08, 0.07], "900 K": [-0.54, -0.36, -0.18, 0.01]}, "conductivity_mass_in_electron_masses": {"300 K": [2.2, 2.2, 2.2, 2.6], "600 K": [2.6, 2.6, 2.6, 3.0], "900 K": [3.3, 3.3, 3.3, 3.7]}, "seebeck_mass_in_electron_masses": {"300 K": [3.0, 3.0, 2.9, 2.7], "600 K": [3.1, 3.1, 3.1, 3.5], "900 K": [3.6, 3.6, 3.6, 3.8]}, "highest_power_factor_over_relaxation_time_1e10_W_per_m_K2_s": {"300 K": 8.3, "600 K": 26, "900 K": 38}, "doping_at_that_power_factor_per_cm3": {"300 K": 2e+20, "600 K": 1e+21, "900 K": 1e+21}, "seebeck_coefficient_at_that_power_factor_microvolt_per_K": {"300 K": 165, "600 K": 166, "900 K": 222}, "gap_of_these_bands_eV": 3.42}, "structure": {"cell": {"a": 5.61, "c": 6.902}, "sites": [["Sr", "1a", 0, 0, 0], ["Zr", "1b", 0, 0, 0.5], ["V", "2d", "1/3", "2/3", 0.2285], ["O", "2d", "1/3", "2/3", 0.9921], ["O", "6i", 0.1637, 0.8363, 0.3062]], "relaxed_in": "r²SCAN", "starting_structure": "a calculated one from the Alexandria database"}, "ground_state": {"method": "r²SCAN", "program": "dft", "energy_above_hull_meV_per_atom": 18, "magnetic_order": "none"}, "notes_on_the_results": {"notes": ["The bands have a gap of 3.42 eV, against a gap of 3.44 eV without spin–orbit coupling.", "Within 0.3 eV of their top, the valence bands have maxima at Γ (one valley), at a point near k = (0, 0.14, 0.22) (one valley, 0.22 eV lower) and at A (one valley, 0.29 eV lower). Here k is in the reciprocal axes of the conventional cell. Valleys with a barrier of under 15 meV between them count as one.", "The values without an axis are for grains of all orientations side by side. It can conduct under 5% as well along c as it does at best, so the coefficient there is of little use.", "The highest power factor is sought among the dopings of 10¹⁷ to 10²¹ per cm³ that give the coefficient the carriers' own sign, and leave the Fermi level within 0.5 eV of the gap. At 600 and 900 K it is still rising at one of those limits."]}, "run_times": {"this_property": ["r²SCAN+SOC single point with band energies, 2 runs (12 atoms, 4×4×4 k-mesh): 9 s (bands at 38 k-points) and 11 s (bands at 52 k-points) on 16 vCPUs (Intel Xeon).", "BoltzTraP2, band interpolation and Boltzmann transport (12 atoms, 13 bands, 70 irreducible k-points): 8 s on 4 vCPUs (Intel Xeon).", "BoltzTraP2, band interpolation and search for valleys (12 atoms, 13 bands, 70 irreducible k-points): 3 s on 4 vCPUs (Intel Xeon).", "Together these used 6.1 vCPU-minutes."]}}